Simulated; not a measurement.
{"formula": "CaAg2CoF6", "space_group": "P2_1/c", "property": "electronic permittivity and Born charges", "method": {"name": "HSE06 perturbation theory, with the ions held, on the structure from r²SCAN+U (U = 2.3 eV on Co), in its magnetic order", "program": "dft", "known_error": "In our tests of HSE06 on 15 magnetic insulators, beside four in which it gave no value or didn't finish, the electronic permittivity was typically 6% from the measured one, and no crystal's mean error was much over 10%, except in two compounds of Eu, whose values were 20 and 51% too high."}, "notes": ["The indices and the reflectance, at normal incidence, hold well below the gap and above the vibrations, and the polarisability is by Clausius and Mossotti's relation. A single permittivity is a mean over directions, and the single index and the reflectance follow from the mean electronic permittivity. The principal indices are listed lowest first, and the birefringence is their spread.", "Tensors have x along a and y in the plane of a and b, and a Born tensor is that of the atom at its site's listed position, with a row for each direction of the field. An element's sites are numbered in the structure's order.", "The structure's stability wasn't tested in HSE06.", "The remaining notes are on the crystal's structure and ground state.", "In our tests on five chlorides and bromides, the gap in r²SCAN with a U was up to 1.5 eV too narrow. We have tested no fluoride, whose gap may be several eV too narrow.", "r²SCAN+U can choose the wrong magnetic order, or give one to a crystal that really has none."], "caution": "The crystal's structure or ground state is in some doubt; see the notes after the results.", "structure": {"cell": {"a": 5.751, "b": 5.867, "c": 9.953, "beta": 124.86}, "sites": [["Ag", "4e", 0.2677, 0.0496, 0.751], ["Ca", "2a", 0, 0, 0], ["Co", "2d", 0.5, 0, 0.5], ["F", "4e", 0.1528, 0.0417, 0.263], ["F", "4e", 0.2765, 0.6956, 0.0585], ["F", "4e", 0.3673, 0.2187, 0.0594]], "relaxed_in": "r²SCAN+U (U = 2.3 eV on Co)", "starting_structure": "a calculated one from the Alexandria database"}, "values": {"electronic_permittivity": 2.52, "refractive_index": 1.59, "principal_refractive_indices": [1.582, 1.588, 1.591], "birefringence": 0.009, "reflectance_below_the_gap": 0.052, "electronic_polarisability_Å3_per_formula_unit": 11.1, "electronic_permittivity_tensor": [[2.53, 0, 0], [0, 2.52, 0], [0, 0, 2.5]], "born_charges_e": [{"site": "Ag", "mean": 1.35, "tensor": [[1.4, -0.08, -0.02], [-0.04, 1.39, 0.04], [0, 0.06, 1.25]]}, {"site": "Ca", "mean": 2.47, "tensor": [[2.47, -0.06, 0.09], [-0.03, 2.46, 0.1], [0.04, 0.11, 2.48]]}, {"site": "Co", "mean": 2.23, "tensor": [[2.2, -0.04, -0.02], [-0.06, 2.25, -0.06], [-0.07, -0.03, 2.24]]}, {"site": "F1", "mean": -1.22, "tensor": [[-1.18, -0.12, -0.08], [-0.16, -1.05, 0.02], [-0.07, 0.03, -1.45]]}, {"site": "F2", "mean": -1.24, "tensor": [[-1.31, 0.18, 0.02], [0.19, -1.31, 0.03], [0.03, 0.04, -1.08]]}, {"site": "F3", "mean": -1.24, "tensor": [[-1.25, -0.17, 0.05], [-0.19, -1.39, 0.1], [0.06, 0.11, -1.08]]}]}, "ground_state": {"method": "r²SCAN+U", "program": "dft", "energy_above_hull_meV_per_atom": 36, "magnetic_order": "ferromagnetic", "kind_of_order_is_decided_in_this_method": false}, "notes_on_the_results": {"notes": ["The remaining notes are on the crystal's structure and ground state.", "The magnetic order is undecided, since the lowest states are too close to rank with confidence."]}, "run_times": {"this_property": ["HSE06 single point (20 atoms, 18 k-points, spin-polarised): 3.9 min on 16 vCPUs (Intel Xeon).", "HSE06 DFPT permittivity and Born charges with their ground state (20 atoms, 18 k-points, further k-points of its own for the field's response, spin-polarised): 8.6 min on 32 vCPUs (Intel Xeon).", "Together these used 5.6 vCPU-hours."]}}